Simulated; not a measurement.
{"material": "amorphous InGaZnO₄", "defect": "Ir in place of Ga", "method": "These results are calculated by density functional theory, in the hybrid HSE06 unless a key names another functional. The film is modelled by 6 periodic cells, with no surface, which were chosen from 8 for a low energy and a wide gap. First the learned potential PET-MAD-S 1.6 quenched them from the melt at about 60 K/ps, with springs to keep hot anions from pairing. r²SCAN then aged each by keeping whichever of over 100 local disturbances lowered it, and r²SCAN+rVV10 relaxed it to zero stress. Plain r²SCAN then relaxed its atoms once more. Each site is a random Ga atom of a cell. The film only relaxes about the defect, and isn't melted or annealed with it, so an impurity that was there during growth may be bonded otherwise. Our plane-wave PAW DFT code relaxed each charge at fixed volume and spin, first in r²SCAN (500 eV) from distorted starts and from the neighbouring charges' structures, and then in HSE06 (450 eV) from the best of those, at the k-point (¼, ¼, ¼), with Γ too for the band edges. Spin–orbit coupling and zero-point motion are left out. Charged cells have Kumagai and Oba's correction, and vertical levels that of Gake et al., both in our own code, with the film's dielectric constants from perturbation theory in r²SCAN, at Γ in one to three of its cells.", "known_error": "In our tests, mostly on vacancies, H and main-group guests in oxides and nitrides, a site's thermodynamic level in HSE06 moved by 0.05 eV in VASP at the same structures (root mean square), by 0.2 in a cell four times as large, and by 0.2 with 60% more starts, which moved a mean of six sites by 0.1. Most hardly moved, and a few by 1 eV or more. Those starts moved HSE06's vertical levels by 0.4 eV, and formation energies in both HSE06 and r²SCAN by 0.2, apart from two sites in Si₃N₄. Where we compared them, HSE06's gaps of such cells lay from about 1.5 eV under measured ones (SiO₂ and AlN) to about 1 over (Nb₂O₅), so whether a level near an edge is in a real film's gap isn't settled.", "check_against_measurements": "In HSE06, eleven vertical levels in amorphous oxides were 0.9 eV from measured absorption, photoemission and detrapping energies (root mean square), which misses our bar of 0.6, though an absorption also has the attraction that these leave out. The error in a change was 1.2 eV, against 2.1 for predicting none. HSE06's thermodynamic levels in two silicate glasses failed against redox potentials in melts: under 80% of pairs were in order, and changes were worse than predicting none. A melt compensates each charge and these cells don't, and the errors follow the defect's charge, by about 1 eV for each unit.", "definitions": "A level is the Fermi level at which two relaxed charges are equal in energy, whatever barrier lies between them. A vertical level keeps the atoms of its first charge, and has no attraction between electron and hole. Each method's edges are its own highest filled and lowest empty levels of the same cell with nothing added. They can be tail states, and they and the film's own traps can lie on the miscoordinated atoms that a fast quench leaves. U is the level at which a charge gains an electron less that at which it loses one. It is given only at sites where every carrier is on or beside the defect, and the spin on the Ir changes in both steps with no bond between anions made or broken, so its mean needn't be the difference of the mean levels. A carrier counts as spread if under about half of it lies in a sphere of 15 atoms' volume. So small a cell can't hold a shallow, hydrogen-like state. A state with no unpaired electron is spin-restricted. Each method has its own state of each charge, which is the lowest that it found, except that one with a spread carrier has to be 0.7 eV lower to count, and one with a carrier trapped elsewhere 0.5 eV. Charges that weren't tried can be lower, as the film itself can trap further carriers. A bond is any contact within 0.45 Å of the covalent radii's sum that no third atom bridges at over 80°. Formation energies have the Fermi level at the method's own valence edge, and exchange atoms with fcc Ir and α-Ga. They leave out what the glass itself gained, where undoing the defect shows a gain. If the Ir held all the change, its formal valence would be the charge plus 3. An atom's spin or share is that in its Voronoi cell.", "charges_tried": ["+2", "+1", "0", "−1", "−2"], "site": "1 of 6", "place_angstrom": [2.89, 10.76, 1.01], "bonds_of_the_Ga_that_was_there_in_r2scan": "O at 1.81, O at 1.98, O at 1.99, O at 2.00, O at 2.01 Å", "the_host_cells_atoms_by_number_of_bonds_in_r2scan": {"Ga": {"4": 6, "5": 8, "6": 1}, "In": {"5": 6, "6": 9}, "O": {"2": 1, "3": 20, "4": 38, "5": 1}, "Zn": {"4": 11, "5": 3, "6": 1}}, "structure_before_relaxing_made_from_the_r2scan_host": {"lattice_angstrom": [[10.942, -0.154, -0.306], [-0.154, 10.827, 0.158], [-0.302, 0.157, 10.75]], "positions_angstrom": {"Ga1": [3.92, 10.62, 8.98], "Ga2": [4.67, 2.75, 1.48], "Ga3": [8.18, 0.43, 5.32], "Ga4": [5.01, 9.77, 6.33], "Ga5": [0.41, 10.18, 9.8], "Ga6": [4.98, 7.7, 8.51], "Ga7": [7.88, 6.59, 10.1], "Ga8": [5.82, 5.01, 3.67], "Ga9": [0.45, 5.38, 10.34], "Ga10": [8.26, 3.6, 6.56], "Ga11": [8.92, 6.56, 2.73], "Ga12": [6.26, 7.88, 3.9], "Ga13": [7.44, 6.81, 6.64], "Ga14": [8.37, 9.06, 1.46], "In15": [-0.2, 1.94, 5.29], "In16": [5.55, 2.37, 5.08], "In17": [5.66, 10.84, 2.97], "In18": [5.35, 5.43, 0.11], "In19": [1.69, 7.91, 7.05], "In20": [1.86, 0.28, 6.72], "In21": [2.35, 1.67, 3.27], "In22": [3.07, 6.03, 2.58], "In23": [0.12, 4.09, 2.6], "In24": [2.75, 7.51, -0.29], "In25": [2.45, 4.02, 5.53], "In26": [0.57, 8.9, 2.4], "In27": [7.82, 9.44, 8.82], "In28": [8.68, 3.73, 10.2], "In29": [10.15, 1.23, 0.97], "O30": [9.84, 9.07, 9.24], "O31": [10.08, 5.34, 3.38], "O32": [4.79, 6.64, 4.02], "O33": [7.09, 9.92, 10.76], "O34": [3.82, 6.34, 9.24], "O35": [3.52, 3.52, 7.54], "O36": [9.29, 3.31, 8.1], "O37": [1.39, 9.42, 11.23], "O38": [9.79, 8.13, 3.26], "O39": [4.58, 4.26, 5.17], "O40": [9.6, 5.67, 9.81], "O41": [1.33, 4.12, 9.21], "O42": [6.87, 3.57, 4.03], "O43": [8.33, 0.29, 7.45], "O44": [0.33, 1.56, 7.42], "O45": [2.93, 1.9, 1.26], "O46": [1.66, 6.07, 0.93], "O47": [4.3, 7.04, 1.15], "O48": [4.81, 9.42, 4.46], "O49": [6.53, 3.07, 7.01], "O50": [3.78, 11.0, 7.17], "O51": [2.11, 4.25, 3.4], "O52": [8.77, 2.26, 5.42], "O53": [2.21, -0.34, 2.62], "O54": [9.93, 10.03, 1.48], "O55": [2.04, 1.89, 5.3], "O56": [8.43, 5.36, 6.09], "O57": [6.29, 0.52, 5.81], "O58": [7.02, 4.96, 10.36], "O59": [2.82, 0.84, 9.75], "O60": [5.72, 6.28, 7.21], "O61": [6.14, 7.41, 10.08], "O62": [4.22, 3.69, 10.53], "O63": [6.76, 8.94, 2.45], "O64": [2.45, 5.96, 6.43], "O65": [1.06, 6.87, 9.0], "O66": [7.18, 8.17, 5.47], "O67": [4.83, 4.52, 2.15], "O68": [5.95, 9.24, 7.88], "O69": [6.26, 1.79, 1.43], "O70": [7.18, 6.3, 3.23], "O71": [4.48, 1.68, 3.42], "O72": [1.47, 9.47, 5.53], "O73": [0.13, 1.08, 10.25], "O74": [8.47, 7.42, 11.72], "O75": [7.66, 0.65, 3.5], "O76": [-0.36, 7.47, 6.56], "O77": [9.75, 10.63, 5.23], "O78": [3.97, 8.96, 9.68], "O79": [1.44, 9.65, 8.36], "O80": [11.18, 1.84, 2.84], "O81": [5.44, 1.08, 9.13], "O82": [4.58, 10.18, 1.33], "O83": [0.31, 4.06, 5.92], "O84": [2.0, 7.68, 3.3], "O85": [8.15, 7.33, 8.29], "O86": [9.11, 3.06, 1.6], "O87": [3.84, 8.24, 6.88], "O88": [8.72, 1.49, -0.64], "O89": [0.32, 3.55, 0.58], "Zn90": [0.23, 3.51, 7.78], "Zn91": [1.79, 2.4, -0.31], "Zn92": [9.68, 1.3, 8.42], "Zn93": [5.19, 4.44, 7.19], "Zn94": [7.72, 2.47, 2.73], "Zn95": [6.65, 0.99, 10.67], "Zn96": [2.66, 5.19, 8.29], "Zn97": [6.65, 1.21, 7.69], "Zn98": [10.31, 8.85, 5.02], "Zn99": [5.57, 8.6, 0.63], "Zn100": [10.29, 5.62, 5.32], "Zn101": [4.0, 2.49, 9.1], "Zn102": [2.89, 9.17, 4.14], "Zn103": [4.2, 6.64, 5.83], "Zn104": [10.15, 7.34, 8.29], "Ir105": [2.89, 10.76, 1.01]}}, "gap_in_hse06_ev": 2.77, "gap_in_r2scan_ev": 1.57, "levels": [{"charges": "+2/+1", "above_valence_edge_in_hse06_ev": 1.23, "below_conduction_edge_in_hse06_ev": 1.54, "above_valence_edge_in_r2scan_ev": 0.58}, {"charges": "+1/0", "above_valence_edge_in_hse06_ev": 2.15, "below_conduction_edge_in_hse06_ev": 0.62, "above_valence_edge_in_r2scan_ev": 1.43}, {"charges": "0/−1", "above_valence_edge_in_hse06_ev": 4.03, "below_conduction_edge_in_hse06_ev": -1.26, "above_valence_edge_in_r2scan_ev": 3.0, "notes_on_hse06": ["Here it lies above the conduction edge, so charge −1 is at best metastable."]}, {"charges": "−1/−2", "above_valence_edge_in_hse06_ev": 3.79, "below_conduction_edge_in_hse06_ev": -1.02, "above_valence_edge_in_r2scan_ev": 2.8, "notes_on_hse06": ["Here it lies above the conduction edge, so charge −2 is at best metastable."]}, {"charges": "0/−2", "above_valence_edge_in_hse06_ev": 3.91, "below_conduction_edge_in_hse06_ev": -1.14, "above_valence_edge_in_r2scan_ev": 2.9, "notes_on_hse06": ["Here it lies above the conduction edge, so charge −2 is at best metastable."]}], "vertical_levels": [{"from_charge": "+2", "to_charge": "+1", "above_valence_edge_in_hse06_ev": 2.13, "below_conduction_edge_in_hse06_ev": 0.64}, {"from_charge": "+1", "to_charge": "+2", "above_valence_edge_in_hse06_ev": 0.36, "below_conduction_edge_in_hse06_ev": 2.41}, {"from_charge": "+1", "to_charge": "0", "above_valence_edge_in_hse06_ev": 3.04, "below_conduction_edge_in_hse06_ev": -0.27, "notes_on_hse06": ["Here it lies within the conduction band."]}, {"from_charge": "0", "to_charge": "+1", "above_valence_edge_in_hse06_ev": 1.26, "below_conduction_edge_in_hse06_ev": 1.51}, {"from_charge": "−1", "to_charge": "0", "above_valence_edge_in_hse06_ev": 2.25, "below_conduction_edge_in_hse06_ev": 0.52}, {"from_charge": "−2", "to_charge": "−1", "above_valence_edge_in_hse06_ev": 2.43, "below_conduction_edge_in_hse06_ev": 0.34}], "u_by_charge_in_hse06_ev": {"+1": 0.92, "0": 1.88, "−1": -0.25}, "states_in_hse06": [{"charge": "+2", "unpaired_electrons": 2, "carriers": "on or beside the defect", "lowest_of_the_charges_tried_at_fermi_levels": "below 1.23 eV", "formation_energy_in_r2scan_ev": 2.35, "correction_included_in_hse06_ev": 0.78, "bonds_of_the_added_Ir": "O at 1.80, O at 1.98, O at 1.99, O at 2.01, O at 2.02, O at 2.05 Å", "atoms_with_most_spin": [{"atom": "Ir105", "spin": 1.1}, {"atom": "O82", "spin": 0.55, "from_the_added_atom_angstrom": 1.8, "bonds": "Ir at 1.80, In at 2.24 Å"}], "other_minima": [{"uncorrected_energy_over_this_in_hse06_ev": 0.5, "unpaired_electrons": 0}], "unpaired_electrons_tried_in_either_method": [0, 2, 4], "starts": {"HSE06": 2, "r²SCAN": 17}, "largest_force_ev_per_angstrom": 0.017, "relaxed_positions_of_atoms_that_moved_over_0.15_angstrom": {"Ga1": [4.14, 10.56, 8.95], "In29": [10.23, 1.15, 1.1], "O44": [0.35, 1.54, 7.58], "O53": [2.03, -0.27, 2.59], "O59": [2.99, 0.81, 9.68], "O63": [6.62, 8.95, 2.38], "O66": [6.88, 8.23, 5.54], "O68": [5.86, 9.33, 7.97], "O73": [0.67, 0.9, 10.78], "O82": [4.23, 10.28, 1.4], "O88": [9.02, 1.4, -0.68], "Zn91": [1.83, 2.65, -0.22], "Zn92": [9.56, 1.32, 8.23], "Zn95": [6.84, 1.04, 10.6], "Ir105": [2.6, 10.89, 0.94]}}, {"charge": "+1", "unpaired_electrons": 1, "carriers": "on or beside the defect", "lowest_of_the_charges_tried_at_fermi_levels": "above 1.23 eV and below 2.15 eV", "formation_energy_in_r2scan_ev": 2.92, "correction_included_in_hse06_ev": 0.26, "bonds_of_the_added_Ir": "O at 1.91, O at 2.00, O at 2.03, O at 2.03, O at 2.06, O at 2.08 Å", "atoms_with_most_spin": [{"atom": "Ir105", "spin": 0.63}, {"atom": "O82", "spin": 0.23, "from_the_added_atom_angstrom": 1.9, "bonds": "Ir at 1.91, In at 2.12, Zn at 2.14 Å"}], "unpaired_electrons_tried_in_either_method": [1, 3, 5], "starts": {"HSE06": 1, "r²SCAN": 10}, "largest_force_ev_per_angstrom": 0.01, "relaxed_positions_of_atoms_that_moved_over_0.15_angstrom": {"In29": [10.22, 1.13, 1.09], "O37": [1.36, 9.25, 11.26], "O53": [2.06, -0.33, 2.61], "O73": [0.62, 0.89, 10.78], "O82": [4.31, 10.22, 1.4], "O88": [8.99, 1.41, -0.68], "Zn91": [1.84, 2.6, -0.21], "Zn92": [9.56, 1.32, 8.24], "Zn95": [6.82, 1.05, 10.6], "Ir105": [2.58, 10.88, 0.93]}}, {"charge": "0", "unpaired_electrons": 0, "carriers": "on or beside the defect", "lowest_of_the_charges_tried_at_fermi_levels": "above 2.15 eV", "formation_energy_in_r2scan_ev": 4.35, "bonds_of_the_added_Ir": "O at 2.03, O at 2.05, O at 2.06, O at 2.08, O at 2.09, O at 2.13 Å", "unpaired_electrons_tried_in_either_method": [0, 2, 4], "starts": {"HSE06": 1, "r²SCAN": 12}, "largest_force_ev_per_angstrom": 0.043, "relaxed_positions_of_atoms_that_moved_over_0.15_angstrom": {"In29": [10.2, 1.12, 1.08], "O37": [1.32, 9.22, 11.28], "O38": [9.86, 8.02, 3.35], "O45": [3.0, 2.04, 1.28], "O59": [2.84, 0.99, 9.62], "O73": [0.51, 0.91, 10.74], "O82": [4.35, 10.18, 1.42], "O88": [8.94, 1.42, -0.68], "Zn92": [9.55, 1.32, 8.27], "Zn99": [5.44, 8.66, 0.68], "Ir105": [2.52, 10.9, 0.93]}}, {"charge": "−1", "unpaired_electrons": 1, "carriers": "on or beside the defect", "formation_energy_in_r2scan_ev": 7.35, "correction_included_in_hse06_ev": 0.0, "bonds_of_the_added_Ir": "O at 2.06, O at 2.08, O at 2.11, O at 2.12, O at 2.20 Å", "atoms_with_most_spin": [{"atom": "Ir105", "spin": 0.6}, {"atom": "O82", "spin": 0.12, "from_the_added_atom_angstrom": 2.2, "bonds": "Zn at 1.96, In at 2.04, Ir at 2.20 Å"}], "other_minima": [{"uncorrected_energy_over_this_in_hse06_ev": 0.24, "unpaired_electrons": 1}, {"uncorrected_energy_over_this_in_hse06_ev": 0.8, "unpaired_electrons": 3, "carriers": "some away from the defect"}], "unpaired_electrons_tried_in_either_method": [1, 3], "starts": {"HSE06": 3, "r²SCAN": 14}, "largest_force_ev_per_angstrom": 0.014, "relaxed_positions_of_atoms_that_moved_over_0.15_angstrom": {"Ga2": [4.73, 2.83, 1.36], "O37": [1.28, 9.25, 11.28], "O45": [3.02, 2.11, 1.29], "O59": [2.75, 1.05, 9.61], "O62": [4.38, 3.76, 10.43], "O71": [4.46, 1.56, 3.55], "O73": [0.0, 1.06, 10.17], "Ir105": [2.52, 10.94, 0.96]}}, {"charge": "−2", "unpaired_electrons": 0, "carriers": "on or beside the defect", "formation_energy_in_r2scan_ev": 10.15, "correction_included_in_hse06_ev": 0.26, "bonds_of_the_added_Ir": "O at 2.01, O at 2.10, O at 2.10, O at 2.18, O at 2.37, Ga at 2.48 Å", "other_minima": [{"uncorrected_energy_over_this_in_hse06_ev": -0.42, "unpaired_electrons": 0, "carriers": "some spread over the cell"}, {"uncorrected_energy_over_this_in_hse06_ev": 0.12, "unpaired_electrons": 2, "carriers": "some away from the defect"}], "unpaired_electrons_tried_in_either_method": [0, 2, 4], "starts": {"HSE06": 3, "r²SCAN": 18}, "largest_force_ev_per_angstrom": 0.023, "relaxed_positions_of_atoms_that_moved_over_0.15_angstrom": {"Ga1": [3.49, 10.84, 9.48], "Ga2": [4.74, 2.77, 1.28], "Ga5": [0.41, 10.07, 9.95], "In20": [1.96, 0.5, 6.97], "In29": [10.27, 1.16, 1.05], "O35": [3.55, 3.79, 7.37], "O37": [1.28, 9.11, 11.36], "O38": [9.86, 8.04, 3.38], "O39": [4.59, 4.25, 5.02], "O43": [8.12, 0.28, 7.44], "O44": [0.12, 1.54, 7.45], "O50": [3.85, 10.97, 7.37], "O53": [1.92, -0.36, 2.95], "O59": [2.54, 1.58, 8.78], "O62": [4.35, 3.74, 10.38], "O64": [2.37, 6.05, 6.33], "O66": [7.37, 8.13, 5.35], "O68": [6.05, 9.08, 7.72], "O71": [4.45, 1.57, 3.52], "O72": [1.44, 9.6, 5.74], "O73": [0.56, 0.86, 10.74], "O79": [1.48, 9.72, 8.51], "O81": [5.34, 1.13, 9.28], "O82": [4.33, 9.98, 1.59], "O88": [8.94, 1.42, -0.66], "Zn91": [1.94, 2.38, -0.48], "Zn92": [9.47, 1.33, 8.26], "Zn93": [5.25, 4.55, 6.97], "Zn96": [2.61, 5.32, 8.21], "Zn97": [6.31, 1.09, 7.66], "Zn101": [4.12, 2.68, 8.82], "Ir105": [2.61, 10.76, 0.91]}}]}